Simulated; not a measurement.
{"step": "Ta(HN(CH3)2)(N(CH3)2)2(NH2)* → Ta(N(CH3)2)2(NH2)* + HN(CH3)2*", "face": "ε-TaN(10-11)", "about": "Part of a network of reactions for the thermal atomic layer deposition of TaN on itself. The slab was cut from the crystal at rev-vdW-DF2's lattice (a = 5.210, c = 2.913 Å), and is 9.2 Å thick, with its lowest 58% of atoms held and N outermost. In rev-vdW-DF2 it had the lowest surface energy of 12 endings with the film's own formula, of 4 low-index faces that aren't polar, each in its smallest cell. In rev-vdW-DF2's tests of this slab with Cl, CO and an adatom, a finer k-mesh than the energies' moved an energy of adsorption by up to 0.02 eV (0.7%), a wider cell (where the site was the same) by 0.006 eV (0.3%), and more held layers by 0.03 eV (1.1%), where the percentages are of those energies' mean size. Vibrations are taken on a rigid slab, so by the reduced mass the stretch of a bond to one of its N, other than H's, can be a quarter or more too low. The film is taken to be this form of the crystal, though it may grow in another, or be amorphous.", "method": "Plane-wave PAW DFT in our DFT code. rev-vdW-DF2 made the structures and vibrations, from starts that learned potentials proposed, and r²SCAN+rVV10, optB88-vdW and RPBE are single points on those structures. optB88-vdW is close kin to rev-vdW-DF2, so their agreement shows little, and RPBE has no dispersion, so it binds large fragments too weakly. A star marks what is adsorbed. Each fragment is alone in its cell on a clean face, where a film that grows is crowded and rough. Energies are electronic, with no zero-point energy unless they say so. The slab is Ta84N84, with its lowest 98 atoms held, in a cell of 1.96 nm² by 27.5 Å, with a dipole correction. Its k-mesh is 2×2 shifted for structures and 2×2 shifted for energies, which are extrapolated from a Gaussian smearing of 0.2 eV. Each energy had a search for lower electronic states. rev-vdW-DF2's also tested for a magnet, and the other methods have spin only where it found one. Wavenumbers are with the slab held still, so by the reduced mass the stretch of a bond to one of its atoms is too low, by up to about half where that atom is much the lighter. Reactants and products are each at their lowest found, and apart, from runs that aren't among those timed here. Atoms count as bonded within 1.22 times the sum of their covalent radii plus 0.1 Å, and hollows of different stacking aren't told apart.", "search": "The learned potential PET-MAD began 18 scans and 40 guesses with the bonds half made, and refined the lowest, which it also tried at 24 other places. Another learned potential climbed from 32 copies of the lowest tops. DFT tried 5 of the lowest paths, and a lower one may exist. Moves between sites and conformers are taken to be faster than the step. One calculator jumped between all these structures, which is the likely cause of any warning on its trajectory's energy.", "known_errors": ["Against 15 barriers of small molecules on Ru, Rh, Ir and NiAl, derived from measurements (three are those of functionals that match molecular beams, one of them RPBE), the mean absolute error was 0.41 eV (46% of the mean size) in rev-vdW-DF2, 0.50 (55%) in r²SCAN+rVV10, 0.35 (39%) in optB88-vdW and 0.16 (18%) in RPBE. On average rev-vdW-DF2 put the 7 from the gas 0.56 eV (77%) too low, the 5 splittings on the surface 0.29 eV (31%) too low and the 3 recombinations 0.28 eV (22%) too high. In rev-vdW-DF2, 29 differences between them of over 0.2 eV (0.87 on average) were 58% off, and 86% had the right sign. So rev-vdW-DF2 missed our pass mark (0.2 eV and 25%, with differences under 50% off and 85% right in sign). RPBE met it. Trends between faces are barely tested. No measured case had a halogen, a precursor or a large ligand, or was on Mo or a silicide.", "In all 26 whole reactions that were checked against tabulated enthalpies (of metal halides, carbonyls and RuO₄), all four methods put the way from the gaseous precursor to the film too far uphill, by a mean 1.6 to 1.9 eV a molecule (47% to 57% of the mean size). Their spread doesn't show this error, and how it's shared among the steps is unknown.", "A random 162 steps were searched again on PET-MAD alone, about three times as hard and from another seed. In rev-vdW-DF2 its top was over 0.1 eV lower (about 14% of a typical barrier) in 24, and that much higher in 11. Only 10 of the lower ones were converged saddles that lead to the products, and those were at most 0.5 eV lower.", "As a test of the program alone, VASP made r²SCAN+rVV10 single points on the same structures for 1099 steps of smaller fragments without spin. Its barriers differed from our DFT code's by a mean 0.004 eV (0.6% of their mean size), and by at most 0.03."], "outcome": "The top is a saddle that was converged on DFT's forces, with a negative curvature along its mode. DFT relaxations from its two sides gave the structures before and after it. Those could stop at 0.05 eV/Å, so either may be a shelf and no true minimum.", "top_above_the_reactants_eV": {"rev-vdW-DF2": 0.45, "r²SCAN+rVV10": 0.48, "optB88-vdW": 0.45, "RPBE": 0.34, "range": "0.14 eV, 33% of their mean size (0.03 eV without RPBE)"}, "reaction_energy_eV": {"rev-vdW-DF2": -1.05, "r²SCAN+rVV10": -1.04, "optB88-vdW": -1.06, "RPBE": -1.54, "range": "0.50 eV, 43% of their mean size (0.02 eV without RPBE)", "signs": "agree"}, "rates": {"about": "By transition-state theory, at kT/h over the highest in free energy of the top and the two sides, with no tunnelling, diffusion or count of equivalent paths. Where two fragments meet, a constant is per site, and is to be multiplied by both coverages. The adsorbate's atoms vibrate harmonically on a rigid slab, with imaginary modes and those under 50 cm⁻¹ raised to that, which understates the entropy of what is loosely bound.", "°C": [200, 300, 400], "forward": {"rev-vdW-DF2_zero_point_change_to_the_top_eV": -0.08, "rev-vdW-DF2_prefactor_over_the_top_at_300_°C_per_s": "1.3e+13", "log10_rate_constant_per_s": {"rev-vdW-DF2": [9.1, 9.8, 10.4], "r²SCAN+rVV10": [8.8, 9.6, 10.2], "optB88-vdW": [9.1, 9.8, 10.4], "RPBE": [10.3, 10.8, 11.2], "range": [1.5, 1.2, 1.0], "range_without_RPBE": [0.3, 0.2, 0.2]}}, "backward": {"rev-vdW-DF2_zero_point_change_to_the_top_eV": 0.02, "rev-vdW-DF2_prefactor_over_the_top_at_300_°C_per_s": "8.7e+10", "log10_rate_constant_per_s": {"rev-vdW-DF2": [-5.2, -2.4, -0.5], "r²SCAN+rVV10": [-5.4, -2.6, -0.6], "optB88-vdW": [-5.4, -2.6, -0.6], "RPBE": [-9.3, -5.8, -3.4], "range": [4.1, 3.4, 2.9], "range_without_RPBE": [0.2, 0.2, 0.1]}}}, "in_rev-vdW-DF2": {"apart": {"Ta(HN(CH3)2)(N(CH3)2)2(NH2)*": "Ta to 1 N and 4 Ta; N to 1 Ta (×3)", "Ta(N(CH3)2)2(NH2)*": "Ta to 1 N and 4 Ta; N to 1 Ta (×2)", "HN(CH3)2*": "N to 1 Ta"}, "along_the_path": {"before": {"eV_against_the_top_on_the_structures_mesh": -0.46, "parting_Ta1–N6_Å": 2.34, "bonded": "Ta to 1 N and 4 Ta; N to 1 Ta (×3)"}, "top": {"eV_against_the_top_on_the_structures_mesh": 0.0, "parting_Ta1–N6_Å": 3.25, "bonded": "Ta to 1 N and 4 Ta; N to 1 Ta (×3)"}, "after": {"eV_against_the_top_on_the_structures_mesh": -0.14, "parting_Ta1–N6_Å": 4.13, "bonded": "Ta to 1 N and 4 Ta; C to 1 Ta; H to 1 Ta; N to 1 Ta (×3)"}}, "at_the_top": {"bonds_to_the_slab_Å": {"Ta1–N(s)": [2.27], "Ta1–Ta(s)": [2.83, 2.94, 3.0, 3.11], "N16–Ta(s)": [2.23], "N25–Ta(s)": [2.19], "N30–Ta(s)": [2.3]}, "own_bonds_Å": {"C2–N6": 1.46, "N6–C8": 1.47, "Ta1–N16": 2.21, "C12–N16": 1.49, "N16–C17": 1.48, "Ta1–N25": 2.36, "C21–N25": 1.48, "N25–C26": 1.48, "Ta1–N30": 2.07}, "bader_charge_e": -0.37, "bader_charges_e": {"Ta1": 1.33, "C2": 0.26, "N6": -0.99, "C8": 0.33, "C12": 0.28, "N16": -1.18, "C17": 0.29, "C21": 0.3, "N25": -1.16, "C26": 0.29, "N30": -1.26}, "work_function_eV": {"clean": 4.27, "with_it": 3.4}, "d_band_centre_of_the_bonded_atoms_when_clean_eV": 0.9, "largest_move_of_a_slab_atom_Å": 0.25, "wavenumbers_cm-1": "59i 54 79 86 88 92 119 137 149 155 167 171 180 191 207 235 238 252 255 266 274 300 311 315 328 351 391 423 427 450 497 517 547 645 658 699 797 880 899 917 981 1001 1012 1059 1071 1074 1085 1087 1112 1123 1125 1150 1189 1195 1196 1340 1374 1383 1402 1404 1410 1413 1413 1426 1428 1430 1437 1444 1447 1449 1454 1461 1468 1483 1539 2723 2784 2861 2870 2876 2885 2891 2918 2923 2943 2956 2973 2991 2999 3026 3040 3043 3046 3275 3395 3466", "structure_Å": "Ta1 0.00 0.00 1.27; C2 2.72 3.31 2.16; H3 3.83 3.35 1.97; H4 2.14 3.73 1.31; H5 2.54 4.01 2.99; N6 2.26 1.97 2.51; H7 2.64 1.31 1.82; C8 2.67 1.62 3.87; H9 2.18 2.31 4.58; H10 2.34 0.60 4.11; H11 3.76 1.68 4.03; C12 -2.87 1.04 2.38; H13 -3.42 0.35 1.73; H14 -2.72 0.57 3.37; H15 -3.51 1.93 2.53; N16 -1.59 1.46 1.77; C17 -1.05 2.56 2.61; H18 -1.76 3.41 2.62; H19 -0.10 2.92 2.22; H20 -0.90 2.21 3.65; C21 2.50 -1.63 2.49; H22 2.22 -1.50 3.56; H23 3.22 -2.46 2.43; H24 3.01 -0.73 2.14; N25 1.29 -1.93 1.68; C26 0.76 -3.18 2.24; H27 0.36 -3.03 3.27; H28 0.00 -3.64 1.60; H29 1.57 -3.93 2.32; N30 -1.43 -1.45 1.62; H31 -2.38 -1.22 1.90; H32 -1.21 -2.38 1.99; Ta(s) 0.69 0.93 -1.31; Ta(s) -1.68 -1.44 -0.67; Ta(s) -1.89 1.81 -0.41; Ta(s) 1.58 -1.85 -0.48; N(s) 1.96 0.11 0.14"}}, "notes": ["Whatever has over nine atoms other than H is in a wider cell than the rest. Each energy is taken against its own cell's clean slab."], "run_times": ["a search for a fragment's poses with the learned potential PET-MAD (200 atoms): 1,785 s on 16 vCPUs (AMD EPYC).", "a search for a step's saddles with the learned potential PET-MAD (200 atoms): 2,429 s on 16 vCPUs (AMD EPYC).", "rev-vdW-DF2 search for a saddle and its ends in our DFT code, with the learned potential PET-MAD choosing the steps, 2 runs (200 atoms): 3,975 to 6,718 s each on 16 vCPUs (AMD EPYC, Intel Xeon).", "rev-vdW-DF2 relaxation of a slab in our DFT code (168 atoms): 202 s on 16 vCPUs (Intel Xeon).", "a run of our DFT code that needed more memory, 2 runs (168 to 200 atoms): 312 to 352 s each on 16 vCPUs (AMD EPYC).", "rev-vdW-DF2 single point on a slab in our DFT code, with a search for lower electronic states, 2 runs (168 to 200 atoms): 794 to 890 s each on 32 vCPUs (AMD EPYC).", "r²SCAN+rVV10 single point on a slab in our DFT code, with a search for lower electronic states, 2 runs (168 to 200 atoms): 1,000 to 2,139 s each on 16 vCPUs (Intel Xeon).", "optB88-vdW single point on a slab in our DFT code, with a search for lower electronic states, 2 runs (168 to 200 atoms): 227 to 496 s each on 16 vCPUs (AMD EPYC, Intel Xeon).", "RPBE single point on a slab in our DFT code, with a search for lower electronic states, 2 runs (168 to 200 atoms): 238 to 431 s each on 16 vCPUs (AMD EPYC, Intel Xeon).", "rev-vdW-DF2 single point on a slab in our DFT code, with a search for lower electronic states (168 atoms): 192 s on 16 vCPUs (AMD EPYC).", "searches for saddles and their ends with a learned potential, and not DFT (200 atoms): 54 s on one shared H100.", "rev-vdW-DF2 force constants of an adsorbate by finite differences in our DFT code, 6 runs (200 atoms): 3,291 to 6,736 s each on 16 vCPUs (AMD EPYC, Intel Xeon)."]}